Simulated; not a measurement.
{"formula": "Ni7Pt5", "space_group": "Pmmm", "property": "electric field gradients and quadrupole couplings", "method": {"name": "r²SCAN", "program": "our DFT code", "known_error": "These runs use our DFT code's usual PAW data, as the ground state did."}, "notes": ["The gradients are for atoms at rest. Vzz is the tensor's principal value of largest size. A coupling is the size of eQVzz/h, for the isotope's tabulated quadrupole moment Q (Stone, IAEA, INDC(NDS)-0833, 2021). A site's number counts its element's sites in the structure's order.", "Spin–orbit coupling is left out, which can move the gradients at and beside Pt. In our tests it moved some heavy elements' by next to nothing, and Bi's in Bi₂Se₃ by over half.", "The gradients are those of the magnetic state, whose order, uneven filling of the orbitals or slight distortion can give a site a gradient or an asymmetry that the structure's symmetry forbids. Where it makes a site's atoms differ, the largest is given. An NQR line leaves out the hyperfine field of that order, which would split it.", "The remaining notes are on the crystal's structure and ground state.", "Another structure of this formula, one from Alexandria in space group P2, lies 12 meV per atom below the crystal.", "r²SCAN can give a metal moments that are too large, or that the real one lacks, and can choose the wrong order."], "caution": "Some of these results are doubtful; see the notes after them.", "structure": {"cell": {"a": 3.692, "b": 5.27, "c": 7.887}, "sites": [["Ni", "1a", 0, 0, 0], ["Ni", "2r", 0, 0.5, 0.3254], ["Ni", "4v", 0.5, 0.2505, 0.1597], ["Pt", "1e", 0, 0.5, 0], ["Pt", "2p", 0.5, 0.2564, 0.5], ["Pt", "2q", 0, 0, 0.3138]], "relaxed_in": "r²SCAN", "starting_structure": "a calculated one from the Alexandria database"}, "values": {"sites": {"Ni1": {"Vzz_1e21_V_per_m2": 1.71, "asymmetry": 0.78, "isotope": "61Ni", "quadrupole_coupling_size_MHz": 6.71, "highest_NQR_line_MHz": 3.68}, "Ni2": {"Vzz_1e21_V_per_m2": -0.3, "asymmetry": 0.84, "isotope": "61Ni", "quadrupole_coupling_size_MHz": 1.19, "highest_NQR_line_MHz": 0.66}, "Ni3": {"Vzz_1e21_V_per_m2": -1.34, "asymmetry": 0.88, "isotope": "61Ni", "quadrupole_coupling_size_MHz": 5.23, "highest_NQR_line_MHz": 2.93}, "Pt1": {"Vzz_1e21_V_per_m2": -3.72, "asymmetry": 0.75, "Vzz_axis": "along a"}, "Pt2": {"Vzz_1e21_V_per_m2": -5.74, "asymmetry": 0.17, "Vzz_axis": "along b (towards a neighbouring Pt)"}, "Pt3": {"Vzz_1e21_V_per_m2": -2.16, "asymmetry": 0.62, "Vzz_axis": "along a"}}}, "ground_state": {"method": "r²SCAN", "program": "our DFT code", "energy_above_hull_meV_per_atom": 36, "magnetic_order": "ferromagnetic"}, "notes_on_the_results": {"notes": ["At Pt3, a coarser mesh of k-points changes the gradient by 9%.", "By Löwdin's projections in our DFT code, Pt1's d orbitals hold 9.09 electrons, and dxy + dx²−y² − (dxz + dyz)/2 − dz² is 0.00, with z along the axis of Vzz; Pt2's d orbitals hold 9.01 electrons, and dxy + dx²−y² − (dxz + dyz)/2 − dz² is +0.08, with z along the axis of Vzz; Pt3's d orbitals hold 9.04 electrons, and dxy + dx²−y² − (dxz + dyz)/2 − dz² is +0.01, with z along the axis of Vzz. These counts move charge from anions to cations, so they compare only between sites with like neighbours, and to about 0.03 electron. A positive imbalance makes Vzz more positive, but uneven p orbitals, which aren't counted, often outweigh it.", "The gradient at Pt1, Pt2 and Pt3 is what is left of large parts that cancel.", "The gradient at Ni1, Ni2 and Ni3 is less sure than the known error says. In our repeats of gradients over 0.3 × 10²¹ V/m² that passed our other checks, our DFT code's and VASP's sizes differed by over a quarter at 17 of 48 sites of Ni, against 4% of the sites of most other elements.", "At Ni1, Ni2 and Ni3, a coarser mesh of k-points may change the gradient by up to a quarter, or by 0.04 × 10²¹ V/m² where it is small.", "We haven't compared a gradient at Pt1, Pt2 and Pt3 with measurement, so the known error doesn't cover it.", "Where the asymmetry is near 1, Vzz's sign and axis say little."]}, "run_times": {"this_property": ["Our DFT code, r²SCAN single point with electric field gradients (12 atoms, 1,188 k-points, spin-polarised): 92 s on 16 vCPUs (Intel Xeon).", "Our DFT code, r²SCAN single point with electric field gradients on a coarser k-mesh as a check (12 atoms, 560 k-points, spin-polarised): 66 s on 16 vCPUs (Intel Xeon).", "Our DFT code, r²SCAN single point (12 atoms, 560 k-points, spin-polarised): 89 s on 16 vCPUs (AMD EPYC).", "Together these used 66 vCPU-minutes."]}}